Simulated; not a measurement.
{"formula": "Cs2HgPu3O12", "space_group": "P-1", "property": "magnetic ordering temperature, exchange couplings and magnons", "method": {"name": "r²SCAN+U (U = 1 eV on Pu) fit to collinear orders' energies, with a classical Monte Carlo", "program": "The DFT code and UppASD 6.0.2", "known_error": "Our tests had too few crystals with such spins to give its error."}, "notes": ["These values belong to the calculated collinear order, which may well not be the real one, and another order would have others.", "The couplings are from the energies of collinear orders, with the relaxed crystal held. 27 runs were made, in cells of up to 36 atoms. The k-meshes have 18 to 27 points.", "The Curie–Weiss temperature is much rougher than an ordering temperature, and can have the wrong sign where couplings compete.", "With a U the couplings and magnons may still be too strong. Classical spins order too low, which can hide that in the temperature.", "An element's sites are numbered as they come in the structure.", "The remaining notes are on the crystal's structure and ground state.", "With spin–orbit coupling a gap in r²SCAN+U is usually too narrow, so it needn't be nearer the real one than the gap without.", "r²SCAN+U can choose the wrong magnetic order, or give one to a crystal that really has none.", "With a U, an order of the f orbitals can distort a crystal far more than it really does."], "caution": "The crystal's structure or ground state is in some doubt; see the notes after the results.", "values": {"curie_temperature_K": null}, "structure": {"cell": {"a": 7.518, "b": 7.589, "c": 7.616, "alpha": 62.67, "beta": 62.89, "gamma": 63.41}, "sites": [["Cs", "2i", 0.3705, 0.392, 0.3673], ["Hg", "1a", 0, 0, 0], ["Pu", "1b", 0, 0, 0.5], ["Pu", "1c", 0, 0.5, 0], ["Pu", "1d", 0.5, 0, 0], ["O", "2i", 0.0433, 0.6701, 0.6977], ["O", "2i", 0.0811, 0.6935, 0.0518], ["O", "2i", 0.187, 0.0117, 0.5721], ["O", "2i", 0.2646, 0.8974, 0.229], ["O", "2i", 0.2938, 0.3388, 0.9301], ["O", "2i", 0.4362, 0.9708, 0.8172]], "relaxed_in": "r²SCAN+U (U = 1 eV on Pu)", "starting_structure": "a calculated one from the Alexandria database"}, "ground_state": {"method": "r²SCAN+U", "program": "dft", "energy_above_hull_meV_per_atom": 40, "magnetic_order": "ferromagnetic", "kind_of_order_is_decided_in_this_method": false}, "notes_on_the_results": {"notes": ["Because of the f moments of Pu, none of the figures below is given as a value.", "They are fitted to E = −Σ J e·e over pairs of unit vectors, so a positive J favours parallel spins. There are 16 couplings, out to 7.6 Å, which take in those of longer bonds. Of the couplings, 8 are too small to tell from none, and taken as none. The fit has no separate term for 2 bonds within that reach, the shortest at 7.62 Å, so their couplings are either missing or taken in by others. The fit misses the energies by 0.08 meV per spin, where those energies span 14 meV per spin. With only 7 of the couplings it misses by 0.16, so the others may be standing in for something else, and the results are rough. The spins are Pu1 1.7, Pu2 1.3 and Pu3 1.1 μB, as their shares of the net moment when all are parallel. Spin–orbit coupling is left out, and the functional describes the f moments of Pu badly, so what follows may be far from the truth.", "The chief couplings in meV, each with the first atom's number of such neighbours: Pu1–Pu3 +5.86 (2 at 3.95 Å); Pu1–Pu2 +4.55 (2 at 3.95 Å), +0.14 (2 at 6.86 Å); Pu2–Pu3 −1.46 (2 at 3.97 Å); Pu1–Pu1 +0.19 (2 at 7.52 Å), +0.34 (2 at 7.59 Å); Pu2–Pu2 +0.26 (2 at 7.59 Å); Pu3–Pu3 −0.31 (2 at 7.59 Å).", "All of one atom's couplings add up to: Pu1 +22.2, Pu2 +6.98, Pu3 +8.18 meV.", "In the model this order is stable against every small turn, so no spiral, canting or other order lies lower.", "In a classical Monte Carlo (UppASD) it orders at 23 K, against 55 K in mean field. The Curie–Weiss temperature is +54 K for these classical spins.", "Magnons, by UppASD's linear spin-wave theory without anisotropy: their band is 45 meV wide, and the stiffness D of ħω = Dq² is 30 meV Å², the geometric mean of three principal values that run from 8.4 to 130. That is an exchange stiffness A of 0.15 pJ/m.", "With the same couplings, quantum spins that all had one S would have mean-field and Curie–Weiss temperatures (S + 1)/S times as large as these classical ones. But the model's moments differ in size, and if the real spins do too, no such factor holds.", "The remaining notes are on the crystal's structure and ground state.", "The crystal's relaxation moved far from the starting structure.", "The crystal's relaxation began in space group R-3m with 18 atoms in the primitive cell, and didn't keep that symmetry.", "The ground state's moments on plutonium are the spins alone, without the orbital moments that spin–orbit coupling brings. The real moments on plutonium, and their order, may be quite different, or they may vanish.", "The magnetic order is undecided, since the lowest states are too close to rank with confidence.", "The gap depends on the order: in r²SCAN+U and on the same k-points, another state, with opposed spins and no net moment, has a gap that is 0.06 eV wider."]}, "run_times": {"this_property": ["r²SCAN+U single point, 27 runs (spin-polarised): from 37 s (18 atoms, 3×3×3 k-mesh) to 3.9 min (36 atoms, 18 k-points) on 16 vCPUs, summing to 54 min.", "UppASD, classical Heisenberg Monte Carlo temperature scan with the model's ground state and spin waves (3 spins and 12 couplings per cell, supercells of some thousands of spins): 18 s on 16 vCPUs (AMD EPYC).", "Together these used 15 vCPU-hours."]}}